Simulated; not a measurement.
{"formula": "Mn3Pt5", "space_group": "Cmmm", "property": "electric field gradients and quadrupole couplings", "method": {"name": "r²SCAN", "program": "dft", "known_error": "These runs use the DFT code's usual PAW data, as the ground state did."}, "notes": ["The gradients are for atoms at rest. Vzz is the tensor's principal value of largest size. A coupling is the size of eQVzz/h, for the isotope's tabulated quadrupole moment Q (Stone, IAEA, INDC(NDS)-0833, 2021). A site's number counts its element's sites in the structure's order.", "Spin–orbit coupling is left out, which can move the gradients at and beside Pt. In our tests it moved some heavy elements' by next to nothing, and Bi's in Bi₂Se₃ by over half.", "The gradients are those of the magnetic state, whose order, uneven filling of the orbitals or slight distortion can give a site a gradient or an asymmetry that the structure's symmetry forbids. Where it makes a site's atoms differ, the largest is given. An NQR line leaves out the hyperfine field of that order, which would split it.", "The remaining notes are on the crystal's structure and ground state.", "r²SCAN can give a metal moments that are too large, or that the real one lacks, and can choose the wrong order.", "r²SCAN's large moments on Mn made several metals' volumes over 5% too large in our tests."], "caution": "Some of these results are doubtful; see the notes after them.", "structure": {"cell": {"a": 7.647, "b": 7.881, "c": 3.942}, "sites": [["Mn", "2a", 0, 0, 0], ["Mn", "4j", 0, 0.2608, 0.5], ["Pt", "2b", 0.5, 0, 0], ["Pt", "4e", 0.25, 0.25, 0], ["Pt", "4h", 0.2366, 0, 0.5]], "relaxed_in": "r²SCAN", "starting_structure": "a calculated one from the Open Quantum Materials Database"}, "values": {"sites": {"Mn1": {"Vzz_1e21_V_per_m2": 2.84, "asymmetry": 0.34, "isotope": "55Mn", "quadrupole_coupling_size_MHz": 22.6, "highest_NQR_line_MHz": 6.64}, "Mn2": {"Vzz_1e21_V_per_m2": -0.74, "asymmetry": 0.13, "isotope": "55Mn", "quadrupole_coupling_size_MHz": 5.93, "highest_NQR_line_MHz": 1.77}, "Pt1": {"Vzz_1e21_V_per_m2": 4.46, "asymmetry": 0.36, "Vzz_axis": "along c"}, "Pt2": {"Vzz_1e21_V_per_m2": 9.54, "asymmetry": 0.59, "Vzz_axis": "at 21° to its shortest bond (to Mn)"}, "Pt3": {"Vzz_1e21_V_per_m2": 5.62, "asymmetry": 0.63, "Vzz_axis": "along a"}}}, "ground_state": {"method": "r²SCAN", "program": "dft", "energy_above_hull_meV_per_atom": 0, "magnetic_order": "ferrimagnetic"}, "notes_on_the_results": {"notes": ["By Löwdin's projections in the DFT code, Pt1's d orbitals hold 9.07 electrons, and dxy + dx²−y² − (dxz + dyz)/2 − dz² is −0.10, with z along the axis of Vzz; Pt2's d orbitals hold 9.08 electrons, and dxy + dx²−y² − (dxz + dyz)/2 − dz² is −0.08, with z along the axis of Vzz; Pt3's d orbitals hold 9.09 electrons, and dxy + dx²−y² − (dxz + dyz)/2 − dz² is −0.07, with z along the axis of Vzz. These counts move charge from anions to cations, so they compare only between sites with like neighbours, and to about 0.03 electron. A positive imbalance makes Vzz more positive, but uneven p orbitals, which aren't counted, often outweigh it.", "The gradient at Pt1, Pt2 and Pt3 is what is left of large parts that cancel.", "At Mn1 and Mn2, a coarser mesh of k-points may change the gradient by up to a quarter, or by 0.04 × 10²¹ V/m² where it is small.", "We haven't compared a gradient at Pt1, Pt2 and Pt3 with measurement, so the known error doesn't cover it."]}, "run_times": {"this_property": ["r²SCAN single point with electric field gradients (8 atoms, 3,388 k-points, spin-polarised): 2.8 min on 16 vCPUs (Intel Xeon).", "r²SCAN single point with electric field gradients on a coarser k-mesh as a check (8 atoms, 1,584 k-points, spin-polarised): 72 s on 16 vCPUs (Intel Xeon).", "r²SCAN single point (8 atoms, 800 k-points, spin-polarised): 42 s on 16 vCPUs (AMD EPYC).", "Together these used 75 vCPU-minutes."]}}